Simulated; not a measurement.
{"formula": "CsPb", "space_group": "I4_1/acd", "property": "Bader charges", "method": {"name": "r²SCAN, with Bader's analysis of the density", "program": "our DFT code", "known_error": "In our tests on over 100 crystals, our DFT code's and VASP's mean charges of an element differed by 0.01 e in the median, and by about 0.3 e at most, in perchlorates, where our DFT code's match a calculation with all the electrons."}, "notes": ["A Bader charge is not an oxidation state: in a salt it's usually smaller, and in an alloy it also counts how the atoms share the space.", "Our own script averages the atoms' charges, and gives any maximum of the density on a bond between two like atoms of a non-metal or metalloid to those atoms.", "The values leave out spin–orbit coupling."], "caution": "The crystal's structure or ground state is in some doubt; see the notes after the results.", "values": {"mean_charges_e": {"Cs": 0.67, "Pb": -0.67}, "mean_basin_volumes_Å3": {"Cs": 45.1, "Pb": 52.3}}, "structure": {"origin_choice": 2, "cell": {"a": 12.432, "c": 20.295}, "sites": [["Cs", "16e", 0.1412, 0, 0.25], ["Cs", "16f", 0.1194, 0.3694, 0.125], ["Pb", "32g", 0.0616, 0.1417, 0.4293]], "relaxed_in": "r²SCAN", "starting_structure": "a calculated one from the Open Quantum Materials Database"}, "ground_state": {"method": "r²SCAN", "program": "our DFT code", "energy_above_hull_meV_per_atom": 0, "magnetic_order": "none"}, "notes_on_the_results": {"notes": ["The remaining notes are on the crystal's structure and ground state.", "The ground state's band edges weren't searched for again with spin–orbit coupling, so its gap with that may be too wide.", "Spin–orbit coupling narrows the gap in r²SCAN little, if at all. In our tests on such compounds of Pb, Bi or Po, that gap was typically 20 to 30% narrower than HSE06's, which may itself be too wide."]}, "run_times": {"this_property": ["Our DFT code, r²SCAN single point with Bader charges (32 atoms, 3×3×3 k-mesh): 21 s on 16 vCPUs (AMD EPYC)."]}}